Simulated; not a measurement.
{"formula": "CsAg2SbCl6", "space_group": "R3", "property": "electric field gradients and quadrupole couplings", "method": {"name": "r²SCAN+rVV10", "program": "dft", "known_error": "In our tests on 74 crystals, 83 quadrupole couplings of various elements lay typically 10% from the measured ones, and within 25% four times in five, though small ones can be far off."}, "notes": ["The gradients are for atoms at rest. Vzz is the tensor's principal value of largest size. A coupling is the size of eQVzz/h, for the isotope's tabulated quadrupole moment Q (Stone, IAEA, INDC(NDS)-0833, 2021). A site's number counts its element's sites in the structure's order.", "Spin–orbit coupling is left out, which can move the gradients at and beside Sb. In our tests it moved some heavy elements' by next to nothing, and Bi's in Bi₂Se₃ by over half.", "The remaining notes are on the crystal's structure and ground state.", "r²SCAN+rVV10 puts Cu's and Ag's filled d levels too high, so such a compound's gap is typically 1 to 2 eV too narrow, and can close.", "With spin–orbit coupling a gap in r²SCAN+rVV10 is usually too narrow, so it needn't be nearer the real one than the gap without."], "values": {"sites": {"Cs": {"Vzz_1e21_V_per_m2": 5.27, "asymmetry": 0.0, "isotope": "133Cs", "quadrupole_coupling_size_MHz": 0.437, "highest_NQR_line_MHz": 0.094}, "Ag1": {"Vzz_1e21_V_per_m2": 2.22, "asymmetry": 0.0}, "Ag2": {"Vzz_1e21_V_per_m2": 0.71, "asymmetry": 0.0}, "Sb": {"Vzz_1e21_V_per_m2": -5.8, "asymmetry": 0.0, "isotope": "121Sb", "quadrupole_coupling_size_MHz": 76.1, "highest_NQR_line_MHz": 22.8}, "Cl1": {"Vzz_1e21_V_per_m2": -8.07, "asymmetry": 0.63, "Vzz_axis": "at 87° to its shortest bond (to Ag)", "isotope": "35Cl", "quadrupole_coupling_size_MHz": 15.9, "highest_NQR_line_MHz": 8.48}, "Cl2": {"Vzz_1e21_V_per_m2": 11.5, "asymmetry": 0.55, "Vzz_axis": "towards a neighbouring Sb", "isotope": "35Cl", "quadrupole_coupling_size_MHz": 22.7, "highest_NQR_line_MHz": 11.9}}}, "structure": {"cell": {"a": 7.142, "c": 19.058}, "sites": [["Cs", "3a", 0, 0, 0], ["Ag", "3a", 0, 0, 0.2088], ["Ag", "3a", 0, 0, 0.7458], ["Sb", "3a", 0, 0, 0.5496], ["Cl", "9b", 0.0078, 0.3474, 0.4779], ["Cl", "9b", 0.1368, 0.7876, 0.3024]], "relaxed_in": "r²SCAN+rVV10", "starting_structure": "a calculated one from the Alexandria database"}, "ground_state": {"method": "r²SCAN+rVV10", "program": "dft", "energy_above_hull_meV_per_atom": 57, "magnetic_order": "none"}, "notes_on_the_results": {"notes": ["By Löwdin's projections, Cl1's p orbital along the axis of Vzz holds 1.93 electrons, and the two across it 1.80 each on average; Cl2's p orbital along the axis of Vzz holds 1.66 electrons, and the two across it 1.88 each on average. These counts move charge from anions to cations, so they compare only between sites with like neighbours, and to about 0.03 electron. In our tests such counts followed large changes of a gradient, but not always those of about 10%."]}, "run_times": {"this_property": ["r²SCAN+rVV10 single point with electric field gradients (10 atoms, 162 k-points): 56 s on 4 vCPUs (Intel Xeon).", "r²SCAN+rVV10 single point (10 atoms, 162 k-points): 65 s on 4 vCPUs (Intel Xeon).", "Together these used 8.1 vCPU-minutes."]}}